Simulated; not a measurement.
{"material": "amorphous Hf₅₈La₂₈Si₈Ba₆ oxide", "nominal_atomic_percent": {"Ba": 2.14, "Hf": 20.71, "La": 10.0, "O": 64.29, "Si": 2.86}, "how_its_cells_were_made": "The learned potential PET-MAD-S 1.6 cooled 6 melts of about 100 atoms (starting temperature 4200 to 4400 K) at 92 to 97 K/ps, with its pressure corrected to DFT's, to 45% of their starting temperature, and then to 300 K in a few ps. VASP, in r²SCAN+rVV10 without spin, then relaxed each glass's atoms and volume at 0 K. Springs kept the hot anions from pairing. So fast a quench leaves more disorder than a real glass has, and the composition may really crystallise or unmix.", "cell": "Number 3 of 6. One cell's values scatter about the glass's.", "atoms_in_the_cell": {"Ba": 2, "Hf": 21, "La": 10, "O": 65, "Si": 3}, "structure": {"method": "A learned potential's quench, last relaxed in r²SCAN+rVV10 by our DFT code.", "cubic_cell_side_angstrom": 11.318, "positions_angstrom": {"Ba": [[2.35, 1.76, 8.97], [7.42, 3.44, 10.14]], "Hf": [[9.54, 6.24, 9.08], [7.79, 10.81, 10.72], [6.71, 7.7, 3.89], [9.23, 11.0, 5.06], [4.19, 7.29, 7.09], [9.29, 9.3, 2.57], [1.4, 10.53, 1.73], [5.78, 10.69, 3.83], [4.04, 0.92, 1.48], [3.99, 8.38, 1.9], [0.43, 7.53, 0.32], [10.99, 9.46, 8.6], [1.71, 5.23, 7.49], [6.88, 5.75, 6.24], [5.8, 4.72, 2.2], [4.84, 3.48, 7.15], [10.7, 0.76, 10.48], [7.42, 8.76, 7.7], [6.68, 2.59, 4.2], [4.15, 10.93, 6.99], [7.11, 0.7, 7.27]], "La": [[1.7, 3.82, 1.53], [3.62, 5.79, 4.25], [10.14, 7.27, 5.86], [2.0, 9.19, 5.15], [1.46, 1.54, 4.84], [7.29, 7.45, 0.13], [4.09, 5.5, 10.6], [2.95, 9.36, 10.03], [9.58, 3.29, 6.41], [9.45, 2.11, 2.21]], "O": [[6.08, 7.21, 7.75], [8.54, 10.5, 6.95], [11.24, 0.35, 1.03], [5.64, 1.11, 2.89], [8.67, 2.65, 4.37], [2.86, 3.53, 7.04], [8.35, 2.06, 7.82], [0.69, 3.92, 5.74], [3.97, 4.35, 1.4], [2.36, 6.65, 6.1], [4.56, 1.89, 10.95], [5.13, 1.45, 7.06], [9.93, 7.03, 10.95], [11.05, 2.16, 8.95], [4.17, 11.22, 9.15], [7.52, 9.66, 4.19], [5.0, 3.73, 3.88], [7.01, 0.7, 5.17], [1.26, 10.81, 3.69], [6.7, 3.59, 6.11], [5.12, 3.94, 8.98], [6.26, 5.29, 0.35], [7.22, 3.27, 2.27], [0.03, 2.84, 0.02], [11.1, 8.93, 1.73], [3.71, 10.43, 2.33], [0.03, 3.16, 3.3], [7.71, 6.16, 9.62], [10.29, 5.41, 4.49], [2.6, 1.79, 2.47], [5.69, 10.98, 0.11], [10.13, 9.29, 4.5], [4.49, 7.8, 11.27], [4.27, 10.49, 5.06], [5.01, 7.67, 5.23], [2.76, 7.87, 3.36], [2.61, 0.06, 0.23], [9.4, 8.13, 8.15], [3.12, 6.31, 8.57], [6.05, 10.17, 7.32], [3.38, 9.09, 7.51], [2.35, 0.37, 6.64], [8.81, 1.25, 11.23], [0.8, 10.94, 9.43], [4.83, 5.36, 6.41], [5.19, 6.69, 2.55], [6.61, 0.83, 9.38], [2.13, 8.8, 0.82], [8.65, 5.42, 7.15], [0.32, 9.06, 6.82], [8.24, 9.69, 0.89], [0.76, 8.26, 9.78], [9.57, 10.59, 9.69], [11.21, 5.97, 7.69], [9.9, 4.36, 9.72], [10.6, 1.01, 5.55], [7.23, 9.16, 9.66], [5.77, 9.08, 2.59], [1.5, 5.16, 3.49], [7.76, 7.63, 5.82], [8.27, 7.56, 2.55], [6.88, 5.66, 4.23], [1.32, 4.21, 9.37], [9.14, 0.02, 3.04], [1.56, 5.95, 0.45]], "Si": [[0.25, 4.49, 4.26], [5.21, 0.6, 10.19], [11.24, 3.52, 9.84]]}}, "density": {"method": "The volume that VASP's r²SCAN+rVV10 gave after the learned potential's quench.", "known_error": "It was 4% from the measured density (root mean square) in 45 oxide glasses and dense films.", "g_per_cm3": 7.49}, "thermal_conductivity": {"method": "Calculated by the harmonic theory of Allen and Feldman, in r²SCAN+rVV10 without spin, by our plane-wave PAW DFT code. That relaxed the cell's atoms again at its volume, to 0.003 eV/Å, and found its force constants by perturbation theory, at 500 eV and Γ. They were interpolated to 4×4×4 wavevectors, with the long-ranged forces of the Born charges. A mode's diffusivity sums its couplings to the others by the heat flux, and we gave that sum's delta function a Gaussian's standard deviation of 1 meV, which is four spacings of the lower half of the modes. The modes have Bose–Einstein statistics, and the structure is frozen at every temperature. Anharmonicity, the long free paths of sound waves, any electrons' heat and a film's interfaces are left out.", "known_error": "It usually reads low, and it failed its check on films. For about 55 bulk oxide glasses at room temperature, it gave a median 0.8 of the measured value, and 0.65 to 1.1 for eight in ten. About a quarter of those were measured as diffusivities, which we multiplied by our own heat capacities. For 19 oxide and nitride films the median was 0.8 too, but that range was 0.5 to 1.6, and it predicted the changes between one laboratory's films no better than assuming none. In–Zn and In–Ga–Zn oxides read 0.45 to 0.75, and no oxide of Hf or Zr could be checked. Other temperatures are nearly unchecked, and the cold values can be much lower still, as Si₃N₄'s was at 100 K.", "at_300_k_w_per_m_k": 0.668, "along_x_y_and_z_at_300_k_w_per_m_k": [0.656, 0.68, 0.668], "by_temperature_w_per_m_k": {"100 K": 0.365, "150 K": 0.482, "200 K": 0.567, "250 K": 0.626, "300 K": 0.668, "400 K": 0.719, "500 K": 0.747, "600 K": 0.764}}, "dielectric_response": {"method": "Perturbation theory in r²SCAN+rVV10 by our DFT code, on a shifted 2×2×2 mesh, with the ions' part from the harmonic modes at Γ. One soft mode can dominate that part in a cell.", "known_error": "These weren't themselves checked against measurements. In 356 oxide cells both constants were a median 2% above those of a method in VASP, whose static constant erred by about 25% against measured oxides. That one was 1.6 to 1.8 times too high for five of nine films with much La or Zr, and only 0.4 to 0.6 of the four highest measured constants, those of Nb₂O₅, SrTa₂O₆, LaLuO₃ and a bismuth borate.", "electronic_dielectric_constant": 3.95, "static_dielectric_constant": 19.2, "mean_born_charges_e": {"Ba": 2.83, "Hf": 4.71, "La": 4.21, "O": -2.4, "Si": 3.16}}, "run_times": ["r²SCAN+rVV10 relaxation, perturbation theory with a field and Allen–Feldman sums in our DFT code (101 atoms): 841 s on 16 vCPUs (AMD EPYC)."]}